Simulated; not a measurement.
{"formula": "RbMg4Mn6O15", "space_group": "Im-3m", "property": "orbital make-up of the electronic states", "method": {"name": "r²SCAN+U (U = 1.7 eV on Mn), with Löwdin's projections of the states", "program": "our DFT code", "known_error": "In our tests on eleven compounds of Cr to Ni, VASP's U, which acts on other orbitals than our DFT code's, gave the d states 1 to 9 points more of the valence edge, in one made the lowest empty state another band's, and moved the d states' centre up by up to 0.4 eV and the anion's p down by up to 0.6 in the five where those were compared, while another choice of orbitals often changes a share by 10 to 60% of itself."}, "notes": ["Our DFT code projects the states on free atoms' orbitals, made orthogonal by Löwdin's method, and our own script averages over energy, so counts and shares are approximate.", "A shell's centre is the mean energy of the middle 80% of its filled states, over all its element's atoms, and its marks are the means around their 10% and 90% points. Its count includes its share of the bonds, so a formally empty shell has one too.", "What a shell has below the lowest energy that is counted, as in the 2s bands of N, O and F, is left out, so its count can be short.", "Energies are from the Fermi level, and states are counted down to −12 eV, or −17 for Rb 4p. A shell may have gaps between its marks, so its centre is a mean and needn't be a level. Weight in a distant band can pull a mark far out, and the centre too.", "The U lowers the filled states of the shell that it acts on and raises the empty ones, so these figures depend on its size.", "Densities of states are of both spins, and are converged to about 5%, except beside narrow peaks and in dips. Those at the Fermi level are averaged over about 0.1 eV, so beside a steep edge they take in its tail.", "The empty d shell of Rb isn't projected on, though those of Ca, Sr and Ba are. So the other atoms' figures take in part of that weight, and can read up to about a fifth higher than they would beside one of those three.", "The rest of the states lies in shells that aren't named, such as most elements' outer s, or in no orbital, as between the atoms. Most metals' empty p shells aren't projected on, so their neighbours' counts and shares take in part of that weight.", "These states are calculated without spin–orbit coupling, which would split Rb 4p.", "The remaining notes are on the crystal's structure and ground state.", "r²SCAN+U can choose the wrong magnetic order, or give one to a crystal that really has none."], "caution": "The crystal's structure or ground state is in some doubt; see the notes after the results.", "values": {"filled_shells": {"Rb 4p": {"electrons_per_atom": 6.0, "centre_eV": -10.45, "lower_mark_eV": -10.5, "upper_mark_eV": -10.4}, "Mn 3d": {"electrons_per_atom": 4.9, "centre_eV": -4.8, "lower_mark_eV": -6.9, "upper_mark_eV": -2.1}, "O 2p": {"electrons_per_atom": 5.1, "centre_eV": -4.16, "lower_mark_eV": -6.4, "upper_mark_eV": -2.2}}, "states_at_the_fermi_level_per_eV_per_atom": 0.045, "mean_states_per_eV_per_atom_in_ranges_from_the_fermi_level": {"−1.5 to 0 eV": 0.057, "−0.3 to 0 eV": 0.056, "0 to 0.3 eV": 0.067, "0 to 1.5 eV": 0.13}, "shares_at_the_fermi_level_percent": {"Mn 3d": 48, "O 2p": 46, "the rest": 5}, "states_at_the_fermi_level_per_eV_per_atom_of_its_element": {"Mn 3d": 0.094, "O 2p": 0.036}}, "structure": {"cell": {"a": 8.29}, "sites": [["Rb", "2a", 0, 0, 0], ["Mg", "8c", 0.25, 0.25, 0.25], ["Mn", "12d", 0.25, 0, 0.5], ["O", "6b", 0, 0.5, 0.5], ["O", "24h", 0, 0.2697, 0.2697]], "relaxed_in": "r²SCAN+U (U = 1.7 eV on Mn)", "starting_structure": "a calculated one from the Materials Cloud three-dimensional crystals database, as copied in the data set Massive Atomic Diversity"}, "ground_state": {"method": "r²SCAN+U", "program": "our DFT code", "energy_above_hull_meV_per_atom": 0, "magnetic_order": "ferromagnetic"}, "notes_on_the_results": {"notes": ["Within 1.5 eV of the Fermi level the density of states, per eV and atom and averaged over about 0.1 eV, is highest (0.36) at the upper end of that range. Within 1.5 eV of the Fermi level it is lowest (0.044) at −0.05 eV.", "The remaining notes are on the crystal's structure and ground state.", "The electrons with a U may settle in several states, and this is the lowest that a search found in this cell.", "The crystal comes out as a metal with its U, which suits insulators: a U favours moments, and an order of charges or orbitals that would open a gap can be missed."]}, "run_times": {"this_property": ["Our DFT code, r²SCAN+U single point with density of states (26 atoms, 5×5×5 k-mesh, 11×11×11 k-mesh for the density of states, spin-polarised): 38 s on 16 vCPUs (AMD EPYC)."]}}